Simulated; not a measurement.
{"formula": "Th3SnC", "space_group": "Cmcm", "property": "electric field gradients and quadrupole couplings", "method": {"name": "r²SCAN", "program": "dft", "known_error": "In our tests on 74 crystals, 83 quadrupole couplings of various elements lay typically 10% from the measured ones, and within 25% four times in five, though small ones can be far off."}, "notes": ["The gradients are for atoms at rest. Vzz is the tensor's principal value of largest size. A coupling is the size of eQVzz/h, for the isotope's tabulated quadrupole moment Q (Stone, IAEA, INDC(NDS)-0833, 2021). A site's number counts its element's sites in the structure's order.", "Spin–orbit coupling is left out, which can move the gradients at and beside Th and Sn. In our tests it moved some heavy elements' by next to nothing, and Bi's in Bi₂Se₃ by over half.", "We haven't compared a gradient at Th1 and Th2 with measurement, so the known error doesn't cover it."], "caution": "Some of these results are doubtful; see the notes after them.", "structure": {"cell": {"a": 3.983, "b": 12.775, "c": 10.323}, "sites": [["Th", "4c", 0, 0.0454, 0.25], ["Th", "8f", 0, 0.3717, 0.0425], ["Sn", "4c", 0, 0.7517, 0.25], ["C", "4a", 0, 0, 0]], "relaxed_in": "r²SCAN", "starting_structure": "a calculated one from the Alexandria database"}, "values": {"sites": {"Th1": {"Vzz_1e21_V_per_m2": -54.0, "asymmetry": 0.01, "Vzz_axis": "along c", "isotope": "229Th", "quadrupole_coupling_size_MHz": 4058, "highest_NQR_line_MHz": 1218}, "Th2": {"Vzz_1e21_V_per_m2": 30.6, "asymmetry": 0.83, "Vzz_axis": "at 71° to its shortest bond (to C)", "isotope": "229Th", "quadrupole_coupling_size_MHz": 2303, "highest_NQR_line_MHz": 627}, "Sn": {"Vzz_1e21_V_per_m2": -6.29, "asymmetry": 0.24}, "C": {"Vzz_1e21_V_per_m2": -0.44, "asymmetry": 0.78}}}, "ground_state": {"method": "r²SCAN", "program": "dft", "energy_above_hull_meV_per_atom": 30, "magnetic_order": "none"}, "notes_on_the_results": {"notes": ["At Sn and C, a coarser mesh of k-points may change the gradient by up to a quarter, or by 0.04 × 10²¹ V/m² where it is small.", "Where the asymmetry is near 1, Vzz's sign and axis say little."]}, "run_times": {"this_property": ["r²SCAN single point with electric field gradients, 2 runs (10 atoms): 26 s (800 k-points) and 31 s (1,470 k-points) on 16 vCPUs (Intel Xeon)."]}}